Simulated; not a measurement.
{"formula": "MgMnGeO4", "space_group": "Pnma", "property": "refractive index and optical absorption", "method": {"name": "r²SCAN+U by independent particles, moved to HSE06's gap, without excitons, local fields, phonons or spin–orbit coupling", "program": "dft", "known_error": "We have no test on magnets, and in our tests on 54 other crystals with direct gaps over 1.2 eV, it missed the refractive index measured below the gap by 3% on average."}, "notes": ["In a magnet one shift for all transitions is crude, and those within an ion's own shell, which colour many such crystals, are missing.", "The onsets share the error of HSE06's gap. In our tests on eight chalcogenides of divalent manganese, HSE06 missed the measured gap by 0.3 eV on average, and was about 1 eV too narrow in the one oxide.", "The remaining notes are on the crystal's structure and ground state.", "In our tests on oxides of divalent Mn or Ni, the gap in r²SCAN with a U was mostly too narrow, by up to 1.8 eV.", "r²SCAN+U can choose the wrong magnetic order, or give one to a crystal that really has none."], "structure": {"cell": {"a": 10.64, "b": 6.178, "c": 4.954}, "sites": [["Mg", "4a", 0, 0, 0], ["Mn", "4c", 0.2223, 0.25, 0.5103], ["Ge", "4c", 0.4102, 0.25, 0.0692], ["O", "4c", 0.058, 0.25, 0.2585], ["O", "4c", 0.4145, 0.25, 0.7194], ["O", "8d", 0.158, 0.5249, 0.7335]], "relaxed_in": "r²SCAN+U (U = 1.7 eV on Mn)", "starting_structure": "a calculated one from the Materials Project"}, "values": {"refractive_index_at_long_wavelengths": 1.78, "electronic_permittivity": 3.19, "refractive_index_at_589_nm": 1.81, "refractive_index_at_589_nm_by_polarisation": {"along a": 1.79, "along b": 1.8, "along c": 1.84}, "birefringence_at_long_wavelengths": 0.049, "birefringence_at_589_nm": 0.05, "abbe_number": 39, "onset_of_direct_absorption_at_1_per_μm_eV": 3.97, "onset_above_band_gap_eV": 0.58, "onset_of_direct_absorption_at_10_per_μm_eV": 5.68, "direct_absorption_at_589_nm_per_μm": 0, "efficiency_of_an_ideal_solar_cell_0.5_μm_thick_by_direct_absorption_percent": 0.5}, "ground_state": {"method": "r²SCAN+U", "program": "dft", "energy_above_hull_meV_per_atom": 4, "magnetic_order": "antiferromagnetic"}, "notes_on_the_results": {"notes": ["Every transition is moved up by 0.99 eV, which makes the least direct gap 3.43 eV, as in HSE06. The band gap in HSE06 is 3.39 eV, and without phonons nothing is absorbed between the two.", "The transition across r²SCAN+U's least direct gap, at Γ, is forbidden or nearly so: its Kane energy 2|p|²/m is under 0.01 eV. The first transition at that point whose mean Kane energy is 1 eV or more lies 2.03 eV higher.", "Direct absorption that is under 1 per μm, but can still matter in a thick piece, begins at the least direct gap of 3.43 eV.", "Some polarisation reaches 1 per μm at 3.70 eV, and at 4.13 eV all of them do, a spread of 0.43 eV. By axis, it is first reached at 4.01 eV along a, 3.70 eV along b and 4.13 eV along c.", "Up to 10 eV, the mean ε₂, smoothed by 0.1 eV, has peaks of 1.6 at 6.4 eV and 3.0 at 9.1 eV."]}, "run_times": {"this_property": ["HSE06 single point with band energies (28 atoms, 30 k-points, bands at 7 k-points, spin-polarised): 2.9 min on 16 vCPUs (Intel Xeon).", "r²SCAN+U single point with independent-particle optics (28 atoms, 120 k-points, 60-point k-mesh for the optics, 221 bands, k·p interpolation between the k-points, spin-polarised): 1.7 min on 16 vCPUs (AMD EPYC).", "r²SCAN+U single point with independent-particle optics (28 atoms, 120 k-points, 1 k-point for the optics, 58 empty bands, spin-polarised): 2.0 min on 16 vCPUs (Intel Xeon).", "Together these used 1.8 vCPU-hours."]}}